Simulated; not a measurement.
{"formula": "Cs3Cu2I5", "space_group": "Pnma", "property": "relaxed structure and ground state", "method": {"name": "r²SCAN", "program": "dft", "spin_orbit_shift_from": {"band gap": "r²SCAN+SOC", "formation energy": "r²SCAN+SOC"}, "in_general": "The crystal is relaxed with density functional theory in a plane-wave PAW code, using r²SCAN, a meta-GGA functional, with spin. DFT starts from a learned potential's guess (PET-MAD or PET-OMat) where that lies near the starting structure, and from the starting structure too where the guess goes far. A few collinear magnetic orders are tried wherever a moment survives, and the relaxation keeps the starting symmetry unless such an order lowers it. All this is at 0 K, for perfectly ordered crystals, without zero-point energy, spin–orbit coupling, a Hubbard U or long-range dispersion forces.", "caveats": ["r²SCAN binds monovalent Cu in halides too weakly against divalent Cu and the metal, by 0.3 to 0.5 eV for each Cu atom in our tests against measurement. So it makes the real CuCl, CuBr and CuI unstable, and halides with less Cu too stable."]}, "notes": ["r²SCAN binds monovalent Cu in halides too weakly against divalent Cu and the metal, by 0.3 to 0.5 eV for each Cu atom in our tests against measurement. So it makes the real CuCl, CuBr and CuI unstable, and halides with less Cu too stable."], "values": {"volume_Å3_per_atom": 43.66, "density_g_per_cm3": 4.41, "formation_energy_eV_per_atom": -1.174, "cohesive_energy_eV_per_atom": 2.79, "band_gap_eV": 2.89, "least_direct_gap_eV": 2.89, "formation_energy_with_spin_orbit_eV_per_atom": -1.161, "band_gap_with_spin_orbit_eV": 2.82, "magnetic_order": "none"}, "structure": {"cell": {"a": 10.295, "b": 11.753, "c": 14.432}, "sites": [["Cs", "4c", 0.0906, 0.25, 0.0488], ["Cs", "8d", 0.0516, 0.512, 0.3244], ["Cu", "4c", 0.2111, 0.25, 0.4574], ["Cu", "4c", 0.2424, 0.25, 0.6267], ["I", "4c", 0.1618, 0.25, 0.7911], ["I", "4c", 0.2929, 0.25, 0.289], ["I", "4c", 0.4636, 0.25, 0.0131], ["I", "8d", 0.1938, 0.5616, 0.0505]], "relaxed_in": "r²SCAN", "starting_structure": "a measured one from the Crystallography Open Database", "before_relaxation": {"space_group": "Pnma", "cell": {"a": 10.174, "b": 11.653, "c": 14.362}, "sites": [["Cs", "4c", 0.0948, 0.25, 0.0506], ["Cs", "8d", 0.0524, 0.5103, 0.3217], ["Cu", "4c", 0.2125, 0.25, 0.4527], ["Cu", "4c", 0.2409, 0.25, 0.6299], ["I", "4c", 0.1574, 0.25, 0.7931], ["I", "4c", 0.3012, 0.25, 0.2837], ["I", "4c", 0.4682, 0.25, 0.0108], ["I", "8d", 0.1918, 0.5609, 0.0516]]}}, "measured": ["Measured at an unlisted temperature: a = 10.174 Å, b = 11.653 Å and c = 14.362 Å (Jiang et al., RSC Advances, 2023; COD 7246300). The relaxed volume is 2.6% larger. In the measured cell, the relaxed fractional coordinates put every atom within 0.12 Å of its measured place. One Cu atom's nearest Cu in the measured crystal lies at 2.56 Å, and in the relaxed one those two lie 2.46 Å apart. Either the calculation or the measurement may be at fault, since published coordinates are often much less sure than the cell."], "notes_on_the_results": {"notes": ["Relaxed Cs₃Cu₂I₅: space group Pnma, 40 atoms in the primitive cell, 43.66 Å³ per atom, 4.41 g/cm³", "Neighbours: Cs1 has 8 I at 3.79 to 4.04 Å and 1 Cu at 3.91 Å [CsI₈ triangular dodecahedron]. Cs2 has 9 I at 3.91 to 4.39 Å and 2 Cu at 3.98 and 4.18 Å. Cu1 has 1 Cu at 2.46 Å and 4 I (1 at 2.57, 1 at 2.58 and 2 at 2.77 Å) [CuI₄ tetrahedron, angles 106 to 119°]. Cu2 has 1 Cu at 2.46 Å and 4 I (1 at 2.51, 2 at 2.56 and 1 at 3.51 Å) [CuI₄, with angles of 88, 106, 119 and 120°]. I1 has 1 Cu at 2.51 Å and 5 Cs (1 at 3.79, 2 at 3.93 and 2 at 4.09 Å). I2 has 1 Cu at 2.57 Å and 6 Cs at 3.86 to 4.39 Å. I3 has 2 Cu at 2.58 and 3.51 Å (45° apart) and 5 Cs (1 at 3.87, 2 at 3.91 and 2 at 3.98 Å). I4 has 2 Cu at 2.56 and 2.77 Å (55° apart) and 5 Cs at 3.81 to 4.27 Å.", "Formation energy: −1.174 eV per atom, from bcc Cs (space group Im-3m), fcc Cu (space group Fm-3m) and solid I₂ (space group Cmce).", "Magnetism: no moments survive from a start with parallel spins.", "Band gap (r²SCAN): 2.89 eV, direct, at Γ.", "Band gap in r²SCAN, with spin–orbit coupling: 2.82 eV, against 2.89 eV without it. With it the gap is direct, or nearly so.", "In r²SCAN the coupling raises the formation energy by 0.013 eV per atom, to −1.161."]}, "run_times": {"this_calculation": ["The learned potential PET-MAD, first guess at the structure, which DFT may not use (40 atoms): 18 s on 4 vCPUs (AMD EPYC).", "r²SCAN single point (40 atoms, 8 k-points, spin-polarised): 27 s on 16 vCPUs (AMD EPYC).", "r²SCAN single point (40 atoms, 4 k-points): 41 s on 4 vCPUs (Intel Xeon).", "r²SCAN relaxation, 2 runs (40 atoms): 28 s (24 k-points, 2 steps) and 67 s (8 k-points, 6 steps) on 16 vCPUs.", "r²SCAN single point with band energies, 2 runs (40 atoms, 8 k-points): 17 s (bands at 5 k-points) and 76 s (bands at 42 k-points) on 16 vCPUs (AMD EPYC).", "r²SCAN+SOC single point with band energies (40 atoms, 4 k-points, bands at 9 k-points): 2.0 min on 16 vCPUs (AMD EPYC).", "Together these used 93 vCPU-minutes."]}}